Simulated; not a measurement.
{"formula": "Cu2CdSnTeSe3", "space_group": "Cm", "property": "point defect", "of": {"defect": "Li on Cd's site"}, "method": {"name": "HSE06 supercell at one k-point, with the atoms held where r²SCAN+rVV10 left them after a search in PBEsol, and corrected for its size", "program": "VASP 6.6.1, with our DFT code for the band gap and the permittivities, our DFT code for the step to the valence-band top, and pydefect 0.10.1 for the correction", "known_error": "Only two deep acceptors' levels were checked, which were 0.06 and 0.13 eV deeper than measured; those tests had no host whose gap r²SCAN closes. Any check of this hybrid's levels against measurement, here or in the notes, used r²SCAN's step from the supercell's highest filled level to the valence-band top. None was repeated with the hybrid's own step, which is used here. That step is calculated in our DFT code, and is taken to be the same in VASP."}, "notes": ["Charges from +1 to −1 were calculated, in a supercell of 48 atoms whose images lie 11.0 Å apart. There, at one mean-value k-point, away from Γ, VASP relaxed eight defect structures with PBEsol, and then, with r²SCAN+rVV10, the best at each charge that the defect held. A relaxation stops, often at its first step in the second functional, once it is predicted to gain under 4 meV more in the first or 8 meV in the second, and that gain is counted. One that runs out of steps may have up to 50 meV left. The size correction (after Kumagai and Oba) uses a static permittivity of 13.0 to 13.8 by axis, from our DFT code's perturbation theory with r²SCAN. That functional gives this crystal next to no gap, so the permittivity is a rough one, from a coarse k-mesh that avoids the points of high symmetry.", "Only the nearest neighbours are listed, so longer bonds may be left out.", "The remaining notes are on the crystal's structure and ground state.", "r²SCAN+rVV10 puts Cu's and Ag's filled d levels too high, so such a compound's gap is typically 0.6 to 1.1 eV too narrow, and can close."], "caution": "Some of these results are doubtful; see the notes after them.", "structure": {"cell": {"a": 8.385, "b": 8.365, "c": 7.141, "beta": 125.45}, "sites": [["Cu", "4b", 0, 0.237, 0], ["Cd", "2a", 0.4948, 0, 0.4763], ["Sn", "2a", 0.98, 0, 0.4839], ["Te", "2a", 0.383, 0, 0.777], ["Se", "2a", 0.8825, 0, 0.7668], ["Se", "4b", 0.352, 0.257, 0.2074]], "relaxed_in": "r²SCAN+rVV10", "starting_structure": "a calculated one from the Open Quantum Materials Database"}, "values": {"host_band_gap_eV": 0.6, "stable_charges": [0, -1], "further_charges_may_be_stable": true, "transition_levels": [{"charges": "0/-1", "above_valence_band_eV": null, "below_conduction_band_eV": null}]}, "ground_state": {"method": "r²SCAN+rVV10", "program": "our DFT code", "energy_above_hull_meV_per_atom": 21, "magnetic_order": "none"}, "notes_on_the_results": {"notes": ["VASP then ran HSE06 on two of the defect's structures and on the perfect cell, with the atoms held. Those are the states that were stable in r²SCAN or might become so, and the hybrid hasn't tested any other charge. The valence-band top is the perfect cell's highest level, moved by HSE06's own step from its k-point to the true top, and the gap of 0.6 eV is HSE06's by our DFT code. Spin–orbit coupling is left out, and may narrow that gap by up to a few tenths of an eV. The step from the perfect cell's highest filled level to the valence-band top is 0.13 eV, by two HSE06 runs in our DFT code on r²SCAN+rVV10's structures: the perfect supercell at its one k-point, and the crystal's own cell on a k-mesh. Having only one k-point shifts that level, usually downwards through the exact exchange, and counting the step from it cancels that error.", "As the Fermi level rises through the gap, the defect's charge goes from 0 to −1. (0/−1) isn't settled: at a charge of 0, not every starting structure settled in the search for a distortion that traps its hole. It isn't known whether the defect can turn positive.", "Counting from the valence-band top, the study from r²SCAN+rVV10's energies, in the same gap, has (0/−1) not settled.", "At a charge of −1, it has 3 Se at 2.56 Å and 1 Te at 2.76 Å, where Cd had 3 Se at 2.66 Å and 1 Te at 2.80 Å.", "In HSE06 some of the charge is in a band at a charge of 0, so that state is left out.", "These further numbers aren't settled. A state at a charge of 0 isn't counted, since some of the charge is in a band. If it is counted, then by HSE06's own states, at 0 and −1, (0/−1) lies 0.12 eV above the valence-band top. The energy of so spread a hole depends on the cell. At its one k-point, the perfect crystal's highest filled level lies 0.13 eV below the valence-band top, and the hole gains up to 0.11 eV by exchange with itself."]}, "run_times": {"this_property": ["Our DFT code, r²SCAN single point (8 atoms, 48 k-points): 13 s on 4 vCPUs (AMD EPYC).", "Our DFT code, r²SCAN single point (8 atoms, 420 k-points): 29 s on 16 vCPUs (AMD EPYC).", "Our DFT code, r²SCAN single point with band energies (8 atoms, 245 k-points, bands at 334 k-points): 28 s on 16 vCPUs (AMD EPYC).", "Our DFT code, r²SCAN single point with band energies, 3 runs (8 atoms): from 28 s (100 k-points, bands at 4 k-points) to 79 s (245 k-points, bands at 5 k-points) on 4 vCPUs, summing to 2.7 min.", "Our DFT code, HSE06 single point with band energies, 2 runs (8 atoms, 75 k-points): 2.2 min (bands at 3 k-points) and 2.6 min (bands at 5 k-points) on 16 vCPUs (AMD EPYC).", "Our DFT code, HSE06 single point (8 atoms, 75 k-points): 1.7 min on 16 vCPUs (AMD EPYC).", "Our DFT code, r²SCAN DFPT permittivity and Born charges with their ground state (8 atoms, 45 k-points): 8.8 min on 4 vCPUs (Intel Xeon 6975P-C).", "Our DFT code, r²SCAN DFPT Γ-point phonons with their ground state (8 atoms, 45 k-points): 36 min on 4 vCPUs (AMD EPYC 9R45).", "pydefect, finite-size charge corrections, 8 runs: 2 to 3 s each on 4 vCPUs (AMD EPYC), summing to 19 s.", "Our DFT code, HSE06 single point of the perfect supercell for the step to the valence-band top (48 atoms, 1 k-point): 32 s on 16 vCPUs (Intel Xeon).", "Our DFT code, HSE06 single point with band edges for the step to the valence-band top (8 atoms, 125 k-points): 80 s on 16 vCPUs (Intel Xeon).", "Its runs, timed or not, include those on the perfect crystal, and the semilocal search for the defect's structures."]}}